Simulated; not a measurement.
{"formula": "V4SiTe8", "space_group": "F-43m", "property": "magnetocrystalline anisotropy and orbital moments", "method": {"name": "r²SCAN with spin–orbit coupling, by second variation with a local stand-in for r²SCAN's exchange–correlation kernel in the spins' response", "program": "dft", "known_error": "We haven't tested its orbital moments against measurements."}, "notes": ["Orbital moments are means over a site's atoms, within atomic spheres, in second variation, and positive where parallel to the atom's spin.", "The finest k-mesh has 125 points, with 185 empty bands and a smearing of 0.1 eV.", "An element's sites are numbered as they come in the structure.", "The remaining notes are on the crystal's structure and ground state.", "r²SCAN+rVV10 can give a metal moments that are too large, or that the real one lacks, and can choose the wrong order."], "structure": {"cell": {"a": 11.057}, "sites": [["V", "16e", 0.3916, 0.3916, 0.3916], ["Si", "4a", 0, 0, 0], ["Te", "16e", 0.1356, 0.1356, 0.1356], ["Te", "16e", 0.6307, 0.6307, 0.6307]], "relaxed_in": "r²SCAN+rVV10", "starting_structure": "a calculated one, made by putting other elements into a structure from the Materials Project or the Crystallography Open Database and relaxing it with the learned potential PET-OMat"}, "values": {"anisotropy_constant_MJ_per_m3": null, "spin_magnetisation_T": 0.27, "orbital_moments_μB": {"spins along a": {"V": -0.024, "Te1": 0.002, "Te2": 0.011}}}, "ground_state": {"method": "r²SCAN+rVV10", "program": "dft", "energy_above_hull_meV_per_atom": 71, "magnetic_order": "ferromagnetic"}, "notes_on_the_results": {"notes": ["Spin–orbit coupling is added to the collinear state by second variation. In r²SCAN the spin moments within atomic spheres are V 2.01, Si 0.05, Te1 −0.09, Te2 −0.16 μB.", "The crystal and its order are cubic, so to second order in the coupling no direction is favoured. The fourth-order constant that is left isn't calculated. In a metal it is usually some hundredths of a MJ/m³, but can be much more where an atom has a large orbital moment."]}, "run_times": {"this_property": ["r²SCAN single point with force-theorem magnetic anisotropy (13 atoms, 5×5×5 k-mesh, spin-polarised): 2.4 min on 4 vCPUs (AMD EPYC)."]}}